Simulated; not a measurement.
{"formula": "Zr3Fe3CuGe2", "space_group": "P-62m", "property": "orbital make-up of the electronic states", "method": {"name": "r²SCAN, with Löwdin's projections of the states", "program": "our DFT code", "known_error": "In our tests on 61 crystals, our DFT code and VASP agreed within 0.05 eV on a centre and 1 point on a share nine times in ten, but another choice of orbitals often changes a share by 10 to 60% of itself, and typically moves a centre by 0.1 eV, or by 0.3 for an early metal's d and 0.7 for a metal's p."}, "notes": ["Our DFT code projects the states on free atoms' orbitals, made orthogonal by Löwdin's method, and our own script averages over energy, so counts and shares are approximate.", "A shell's centre is the mean energy of the middle 80% of its filled states, over all its element's atoms, and its marks are the means around their 10% and 90% points. Its count includes its share of the bonds, so a formally empty shell has one too.", "Energies are from the Fermi level, and states are counted down to −12 eV, or −17 for Zr 4d, Ge 4s and Ge 4p. A shell may have gaps between its marks, so its centre is a mean and needn't be a level. Weight in a distant band can pull a mark far out, and the centre too.", "Densities of states are of both spins, and are converged to about 5%, except beside narrow peaks and in dips. Those at the Fermi level are averaged over about 0.1 eV, so beside a steep edge they take in its tail.", "The rest of the states lies in shells that aren't named, such as most elements' outer s, or in no orbital, as between the atoms. Most metals' empty p shells aren't projected on, so their neighbours' counts and shares take in part of that weight.", "The remaining notes are on the crystal's structure and ground state.", "r²SCAN puts the magnetic metals Cr, Fe and Co too low in energy beside many of their compounds, so one that has been made can seem unstable, most of all where that element is among its competing phases.", "r²SCAN can give a metal moments that are too large, or that the real one lacks, and can choose the wrong order."], "structure": {"cell": {"a": 6.649, "c": 3.814}, "sites": [["Zr", "3f", 0.4011, 0, 0], ["Fe", "3g", 0.7648, 0, 0.5], ["Cu", "1a", 0, 0, 0], ["Ge", "2d", "1/3", "2/3", 0.5]], "relaxed_in": "r²SCAN", "starting_structure": "a calculated one from the Alexandria database"}, "values": {"filled_shells": {"Zr 4d": {"electrons_per_atom": 3.2, "centre_eV": -2.24, "lower_mark_eV": -5.8, "upper_mark_eV": -0.5}, "Fe 3d": {"electrons_per_atom": 6.6, "centre_eV": -2.86, "lower_mark_eV": -4.5, "upper_mark_eV": -0.8}, "Cu 3d": {"electrons_per_atom": 9.6, "centre_eV": -3.62, "lower_mark_eV": -4.5, "upper_mark_eV": -2.2}, "Ge 4s": {"electrons_per_atom": 1.4, "centre_eV": -9.25, "lower_mark_eV": -10.1, "upper_mark_eV": -6.0}, "Ge 4p": {"electrons_per_atom": 3.3, "centre_eV": -3.08, "lower_mark_eV": -5.1, "upper_mark_eV": -1.1}}, "states_at_the_fermi_level_per_eV_per_atom": 0.36, "mean_states_per_eV_per_atom_in_ranges_from_the_fermi_level": {"−1.5 to 0 eV": 0.82, "−0.3 to 0 eV": 0.46, "0 to 0.3 eV": 0.54, "0 to 1.5 eV": 0.68}, "shares_at_the_fermi_level_percent": {"Zr 4d": 43, "Fe 3d": 36, "Ge 4p": 7, "Cu 3d": 3, "the rest": 11}, "states_at_the_fermi_level_per_eV_per_atom_of_its_element": {"Zr 4d": 0.46, "Fe 3d": 0.39, "Cu 3d": 0.081, "Ge 4s": 0.007, "Ge 4p": 0.12}}, "ground_state": {"method": "r²SCAN", "program": "our DFT code", "energy_above_hull_meV_per_atom": 73, "magnetic_order": "ferromagnetic"}, "notes_on_the_results": {"notes": ["Within 1.5 eV of the Fermi level the density of states, per eV and atom and averaged over about 0.1 eV, is highest (1.30) at −1.00 eV. It stays above half of that from −1.28 to −0.48 eV. Within 1.5 eV of the Fermi level it is lowest (0.34) at +0.05 eV."]}, "run_times": {"this_property": ["Our DFT code, r²SCAN single point with density of states (9 atoms, 324 k-points, 2,448-point k-mesh for the density of states, spin-polarised): 84 s on 16 vCPUs (Intel Xeon)."]}}